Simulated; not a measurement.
{"formula": "K2Ti6O13", "space_group": "C2/m", "property": "electronic permittivity and Born charges", "method": {"name": "HSE06 perturbation theory, with the ions held, on the structure from r²SCAN", "program": "dft", "known_error": "In our tests of HSE06 on 19 crystals without moments, the electronic permittivity was typically 2% from the measured one, and at worst 35% too low."}, "notes": ["The indices and the reflectance, at normal incidence, hold well below the gap and above the vibrations, and the polarisability is by Clausius and Mossotti's relation. A single permittivity is a mean over directions, and the single index and the reflectance follow from the mean electronic permittivity. The principal indices are listed lowest first, and the birefringence is their spread.", "Tensors have x along a and y in the plane of a and b, and a Born tensor is that of the atom at its site's listed position, with a row for each direction of the field. An element's sites are numbered in the structure's order.", "The structure's stability wasn't tested in HSE06.", "The remaining notes are on the crystal's structure and ground state.", "In a wide-gap oxide of Ti, V, Nb, Ta, Mo or W, the gap in r²SCAN is typically 0 to 15% below the measured edge of absorption, by our tests."], "structure": {"cell": {"a": 15.625, "b": 3.787, "c": 9.138, "beta": 99.81}, "sites": [["K", "4i", 0.4545, 0, 0.2448], ["Ti", "4i", 0.1146, 0, 0.0965], ["Ti", "4i", 0.1709, 0, 0.4376], ["Ti", "4i", 0.2319, 0, 0.7761], ["O", "2a", 0, 0, 0], ["O", "4i", 0.0779, 0, 0.2908], ["O", "4i", 0.1346, 0, 0.6159], ["O", "4i", 0.1669, 0, 0.9157], ["O", "4i", 0.2392, 0, 0.2406], ["O", "4i", 0.2965, 0, 0.5716], ["O", "4i", 0.3581, 0, 0.887]], "relaxed_in": "r²SCAN", "starting_structure": "a measured one from the Crystallography Open Database"}, "values": {"electronic_permittivity": 4.37, "refractive_index": 2.09, "principal_refractive_indices": [1.978, 2.086, 2.203], "birefringence": 0.225, "reflectance_below_the_gap": 0.125, "electronic_polarisability_Å3_per_formula_unit": 33.7, "electronic_permittivity_tensor": [[3.91, 0, 0.04], [0, 4.35, 0], [0.04, 0, 4.85]], "born_charges_e": [{"site": "K", "mean": 1.28, "tensor": [[1.56, 0, 0], [0, 1.23, 0], [-0.05, 0, 1.03]]}, {"site": "Ti1", "mean": 6.4, "tensor": [[6.07, 0, 0.75], [0, 6.34, 0], [-0.43, 0, 6.78]]}, {"site": "Ti2", "mean": 4.85, "tensor": [[2.8, 0, 0.39], [0, 5.09, 0], [0.62, 0, 6.67]]}, {"site": "Ti3", "mean": 5.05, "tensor": [[4.23, 0, -0.88], [0, 5.16, 0], [0.06, 0, 5.75]]}, {"site": "O1", "mean": -3.25, "tensor": [[-6.13, 0, -2.58], [0, -1.08, 0], [-2.14, 0, -2.54]]}, {"site": "O2", "mean": -2.58, "tensor": [[-2.0, 0, -0.78], [0, -1.26, 0], [-0.74, 0, -4.49]]}, {"site": "O3", "mean": -2.42, "tensor": [[-1.5, 0, 0.21], [0, -1.13, 0], [-0.1, 0, -4.63]]}, {"site": "O4", "mean": -2.8, "tensor": [[-3.01, 0, 2.23], [0, -1.21, 0], [2.55, 0, -4.18]]}, {"site": "O5", "mean": -2.67, "tensor": [[-1.69, 0, -0.12], [0, -4.28, 0], [-0.09, 0, -2.04]]}, {"site": "O6", "mean": -2.56, "tensor": [[-1.43, 0, 0.01], [0, -4.25, 0], [-0.2, 0, -1.99]]}, {"site": "O7", "mean": -2.92, "tensor": [[-1.97, 0, -0.52], [0, -5.16, 0], [-0.55, 0, -1.63]]}]}, "ground_state": {"method": "r²SCAN", "program": "dft", "energy_above_hull_meV_per_atom": 0, "magnetic_order": "none"}, "run_times": {"this_property": ["HSE06 single point (21 atoms, 10 k-points): 14 s on 16 vCPUs (AMD EPYC).", "HSE06 DFPT permittivity and Born charges with their ground state (21 atoms, 10 k-points, further k-points of its own for the field's response): 78 s on 16 vCPUs (AMD EPYC).", "Together these used 25 vCPU-minutes."]}}